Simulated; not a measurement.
{"material": "amorphous SiO₂/largely crystalline HfO₂ with an oxide layer of 75% Mg and 25% La", "family": "dipole layers between amorphous silica and largely crystalline hafnia", "design": {"dopant": "La", "codopant": "Mg", "share": 75}, "added_cations_1e14_per_cm2": {"La": 1.81, "Mg": 5.44}, "method": "Learned potentials made this structure. NEP89 quenched the two films, and PET-MAD relaxed them, and then, with every mass set to 25 u, melted the middle of the stack at 5000 K, held it at 3200 K for 4.5 ps, cooled it to 1400 K in 9 ps and then to 100 K, and relaxed it. r²SCAN at 500 eV (PAW, Γ point, dipole correction) then relaxed it for up to 12 steps, towards 0.12 eV/Å. Atoms tagged 0 stayed where the potentials put them, and those tagged 2 moved as one body. The undoped stacks' and crystalline oxides' values were calculated beforehand in the DFT code, with the same PAW files. A threshold shift is the vacuum step of a blank, which is the same stack with a layer of HfO₂, less this stack's.", "check_against_measurements": "This method missed its check: for six elements, differences between mean shifts were 0.32 V off, where 0.25 was allowed and predicting no change gives 0.44. That supports a large change's direction, and not its size. The other quantities are unchecked.", "limits": "There is no silicon channel, gate metal or fixed charge, and the layer was put at the interface by hand. The potentials have no explicit long-range electrostatics. PET-MAD's energies favour large dipoles more than r²SCAN's do, so it probably exaggerates differences between layers. The slab's free faces can set its gap. The melt's height is fixed by an assumed volume for each oxide, which the added thickness mostly repeats.", "note": "This is one small glass. Its step scatters from glass to glass by 0.6 to 1.2 V, depending on the layer, so only the mean of many is a prediction. A state's shares are as the DFT code divides it among the atoms, and another division would give other shares.", "zero_of_the_shifts": "The blank only adds HfO₂ to HfO₂, which should shift nothing, yet its vacuum step lies 0.26 ± 0.05 V from that of the stack with no layer, for an unknown cause. So the zero of these shifts is unsure by about that much, and those from the blank were mostly more negative than the measured ones.", "threshold_shift_of_all_cells_V": {"mean": -0.414, "standard_error": 0.083, "cells": 127, "mean_from_the_stack_with_no_layer": -0.152}, "r2SCAN": {"vacuum_step_hafnia_less_silica_eV": -1.712, "slab_gap_eV": 3.671, "highest_filled_state_shares": {"O": 0.95, "Si": 0.03, "Hf": 0.01, "Mg": 0.01, "La": 0.0}, "lowest_empty_state_shares": {"O": 0.4, "Si": 0.0, "Hf": 0.6, "Mg": 0.0, "La": 0.0}, "threshold_shift_V": 0.346, "largest_force_left_eV_per_angstrom": 0.083, "dopants": {"La": {"effective_coordination_number": 5.2, "oxygen_bond_angstrom": 2.452, "share_of_its_oxygens_on_Si": 0.64, "share_of_its_oxygens_on_Hf": 0.64}, "Mg": {"effective_coordination_number": 4.67, "oxygen_bond_angstrom": 2.038, "share_of_its_oxygens_on_Si": 0.5, "share_of_its_oxygens_on_Hf": 0.62}}, "Si_O_Si_bridges": 41, "oxygens_on_one_Si": 14, "O_O_bonds": 0}, "structure_from_the_learned_potentials": {"cell_angstrom": [10.5, 10.5, 28.0], "elements": "O O O O O Si Si O Si Si Si Si O O O O O O Si O O O Si O Si Si O Si Si O O O O O O Si O O O O Si O O O O Si Si Si O O O Si Si Si O O O O O O O Si O O O Si O O Si Si O O Hf O O O Hf Hf O O O O Hf O O Hf O O Hf O Hf O O O Hf O O O O O Hf Hf O O O O O O O Hf O O O O O O O Hf Hf Hf Hf O O O O O Hf O O Hf Hf O O Hf Hf O O Hf Hf O Hf Hf O O O Mg O Mg O Mg O Mg O O La La O Mg O O Mg", "tags": "00011101110100101100001110110011101000110001010010101100001001111000111112211211212111211122221112222112222221121112112221112222221211211211122111111111111111111", "positions_angstrom": [[0.65, 7.372, 8.481], [7.923, 1.244, 8.71], [8.606, 9.774, 5.697], [9.692, 5.2, 11.172], [7.371, 1.295, 14.006], [7.47, 7.227, 9.805], [7.054, 9.508, 6.14], [6.41, 8.377, 10.204], [8.627, 2.663, 8.994], [4.371, 3.591, 12.351], [3.577, 5.791, 7.072], [4.91, 9.004, 14.502], [9.646, 9.429, 8.004], [1.666, 3.479, 5.145], [8.975, 7.75, 9.976], [0.365, 2.667, 7.243], [8.738, 8.791, 15.913], [3.443, 6.757, 10.99], [6.63, 6.561, 6.875], [2.725, 1.775, 6.766], [2.504, 6.864, 6.473], [7.392, 6.573, 8.32], [0.588, 4.848, 11.965], [1.127, 1.015, 11.494], [6.075, 0.964, 13.119], [6.426, 0.661, 8.447], [5.498, 0.38, 9.701], [8.171, 4.702, 11.263], [10.016, 9.482, 6.436], [9.395, 3.806, 5.372], [10.026, 2.008, 9.604], [7.187, 6.03, 10.902], [4.134, 9.268, 11.167], [0.58, 0.2, 6.253], [6.506, 10.364, 11.97], [1.262, 1.297, 7.256], [8.175, 3.65, 7.685], [7.003, 2.709, 5.446], [7.947, 3.502, 10.21], [4.248, 4.312, 10.84], [0.353, 3.848, 6.096], [1.536, 0.612, 8.685], [5.041, 6.431, 7.164], [0.167, 3.528, 12.89], [3.737, 4.37, 6.326], [3.545, 8.022, 12.035], [5.783, 1.675, 5.755], [3.136, 2.977, 5.761], [7.658, 4.444, 12.758], [4.432, 2.27, 5.028], [6.165, 8.55, 15.387], [7.929, 3.869, 6.099], [3.077, 5.328, 10.215], [0.586, 0.786, 10.038], [6.676, 9.743, 7.712], [6.801, 7.912, 5.97], [5.627, 1.62, 7.39], [6.175, 0.134, 5.313], [4.782, 7.856, 13.219], [0.434, 5.36, 6.713], [0.163, 8.031, 6.02], [10.176, 8.493, 9.204], [0.202, 9.607, 10.278], [2.918, 3.098, 12.774], [7.098, 9.489, 18.367], [0.928, 6.899, 6.926], [2.892, 5.455, 8.503], [7.207, 5.324, 5.988], [5.642, 9.692, 10.784], [9.04, 7.902, 14.507], [1.656, 4.76, 10.726], [2.221, 8.422, 12.842], [1.533, 2.602, 14.099], [1.487, 0.141, 20.959], [10.231, 8.246, 22.969], [8.353, 6.689, 17.298], [6.637, 7.92, 17.206], [3.234, 1.557, 21.443], [4.761, 8.706, 17.957], [7.893, 6.928, 13.913], [6.736, 0.188, 22.914], [1.9, 3.47, 18.25], [10.232, 6.806, 21.446], [3.162, 6.231, 15.421], [8.307, 1.56, 17.164], [8.474, 5.446, 18.867], [4.983, 7.92, 21.156], [3.264, 6.206, 19.128], [1.42, 0.011, 18.816], [6.542, 3.915, 15.744], [4.984, 9.394, 22.544], [8.495, 5.392, 20.96], [3.234, 0.188, 22.915], [8.48, 7.918, 21.158], [4.406, 4.682, 15.519], [3.289, 0.98, 19.254], [4.897, 4.751, 13.447], [6.73, 8.246, 22.972], [4.983, 2.672, 21.152], [6.735, 5.437, 22.915], [4.984, 4.143, 22.543], [1.302, 5.183, 18.843], [5.068, 1.246, 17.209], [10.236, 5.437, 22.919], [3.234, 5.439, 22.917], [3.234, 8.248, 22.97], [8.495, 0.14, 20.96], [1.486, 5.391, 20.96], [10.236, 0.186, 22.917], [10.296, 7.756, 17.191], [10.021, 9.531, 18.238], [8.484, 2.669, 21.157], [1.344, 6.385, 17.302], [5.17, 6.35, 17.021], [9.917, 4.271, 18.245], [1.483, 7.919, 21.159], [2.147, 8.773, 18.434], [3.115, 7.613, 17.066], [3.232, 6.808, 21.444], [6.731, 6.808, 21.446], [1.484, 9.393, 22.545], [10.41, 2.851, 15.476], [6.914, 4.115, 18.704], [3.634, 8.996, 15.494], [4.988, 0.145, 20.959], [10.236, 2.996, 22.967], [8.484, 9.392, 22.545], [6.732, 2.998, 22.968], [1.486, 2.669, 21.155], [1.486, 4.142, 22.544], [8.531, 0.357, 18.792], [3.236, 2.997, 22.969], [6.654, 6.668, 19.292], [5.113, 5.342, 18.807], [6.733, 1.559, 21.444], [10.177, 6.672, 19.31], [10.285, 1.4, 19.286], [8.487, 4.143, 22.544], [5.116, 0.012, 18.778], [6.705, 1.356, 19.326], [6.512, 2.694, 17.298], [10.235, 1.556, 21.443], [4.985, 5.393, 20.958], [4.606, 3.828, 17.558], [5.377, 2.287, 12.448], [6.371, 6.127, 12.943], [10.075, 6.786, 15.198], [0.235, 2.626, 17.494], [0.961, 5.892, 13.08], [1.55, 7.108, 14.408], [9.743, 9.038, 13.574], [2.093, 10.198, 15.585], [1.276, 8.497, 15.988], [1.637, 0.96, 17.06], [8.989, 4.636, 14.638], [9.222, 0.56, 15.009], [4.979, 0.046, 13.961], [0.845, 9.846, 12.522], [3.041, 3.199, 15.461], [1.14, 0.644, 14.188], [3.224, 2.32, 17.397]]}, "structure_after_r2SCAN": {"cell_angstrom": [10.5, 10.5, 28.0], "elements": "O O O O O Si Si O Si Si Si Si O O O O O O Si O O O Si O Si Si O Si Si O O O O O O Si O O O O Si O O O O Si Si Si O O O Si Si Si O O O O O O O Si O O O Si O O Si Si O O Hf O O O Hf Hf O O O O Hf O O Hf O O Hf O Hf O O O Hf O O O O O Hf Hf O O O O O O O Hf O O O O O O O Hf Hf Hf Hf O O O O O Hf O O Hf Hf O O Hf Hf O O Hf Hf O Hf Hf O O O Mg O Mg O Mg O Mg O O La La O Mg O O Mg", "tags": "00011101110100101100001110110011101000110001010010101100001001111000111112211211212111211122221112222112222221121112112221112222221211211211122111111111111111111", "positions_angstrom": [[0.65, 7.372, 8.481], [7.923, 1.244, 8.71], [8.606, 9.774, 5.697], [9.622, 5.162, 10.929], [7.211, 1.21, 13.916], [7.449, 7.226, 9.789], [7.054, 9.508, 6.14], [6.324, 8.318, 10.115], [8.611, 2.66, 8.976], [4.335, 3.452, 12.11], [3.577, 5.791, 7.072], [4.821, 8.946, 14.312], [9.646, 9.429, 8.004], [1.666, 3.479, 5.145], [8.942, 7.788, 9.984], [0.365, 2.667, 7.243], [8.661, 8.66, 15.67], [3.419, 6.634, 10.931], [6.63, 6.561, 6.875], [2.725, 1.775, 6.766], [2.504, 6.864, 6.473], [7.392, 6.573, 8.32], [0.492, 4.746, 11.734], [1.103, 1.014, 11.493], [5.964, 0.868, 12.979], [6.426, 0.661, 8.447], [5.459, 0.357, 9.667], [8.114, 4.665, 11.157], [10.016, 9.482, 6.436], [9.395, 3.806, 5.372], [10.018, 2.023, 9.599], [7.14, 6.0, 10.838], [4.024, 9.191, 11.005], [0.58, 0.2, 6.253], [6.431, 10.216, 11.903], [1.262, 1.297, 7.256], [8.175, 3.65, 7.685], [7.003, 2.709, 5.446], [7.842, 3.432, 10.17], [4.248, 4.201, 10.631], [0.353, 3.848, 6.096], [1.536, 0.612, 8.685], [5.041, 6.431, 7.164], [0.052, 3.396, 12.567], [3.737, 4.37, 6.326], [3.48, 7.94, 11.897], [5.783, 1.675, 5.755], [3.136, 2.977, 5.761], [7.626, 4.373, 12.646], [4.432, 2.27, 5.028], [6.098, 8.545, 15.174], [7.929, 3.869, 6.099], [3.056, 5.234, 10.136], [0.578, 0.811, 10.019], [6.676, 9.743, 7.712], [6.801, 7.912, 5.97], [5.627, 1.62, 7.39], [6.175, 0.134, 5.313], [4.716, 7.796, 13.053], [0.434, 5.36, 6.713], [0.163, 8.031, 6.02], [10.162, 8.487, 9.198], [0.208, 9.613, 10.259], [2.876, 2.944, 12.459], [6.977, 9.32, 18.083], [0.928, 6.899, 6.926], [2.892, 5.455, 8.503], [7.207, 5.324, 5.988], [5.55, 9.618, 10.692], [8.918, 7.78, 14.257], [1.618, 4.651, 10.565], [2.13, 8.305, 12.67], [1.415, 2.363, 13.651], [1.361, -0.036, 20.598], [10.105, 8.069, 22.608], [8.239, 6.481, 16.937], [6.539, 7.745, 16.928], [3.108, 1.38, 21.081], [4.655, 8.497, 17.697], [7.729, 6.837, 13.747], [6.61, 0.01, 22.553], [1.789, 3.302, 17.906], [10.106, 6.629, 21.084], [3.059, 6.071, 15.138], [8.197, 1.41, 16.842], [8.354, 5.25, 18.502], [4.857, 7.743, 20.794], [3.148, 6.025, 18.762], [1.288, -0.163, 18.484], [6.404, 3.756, 15.452], [4.858, 9.217, 22.183], [8.369, 5.215, 20.599], [3.108, 0.011, 22.554], [8.354, 7.741, 20.797], [4.256, 4.488, 15.225], [3.168, 0.816, 18.911], [4.811, 4.62, 13.206], [6.604, 8.069, 22.611], [4.857, 2.495, 20.791], [6.609, 5.26, 22.553], [4.858, 3.966, 22.182], [1.183, 5.007, 18.482], [4.942, 1.038, 16.851], [10.11, 5.26, 22.558], [3.108, 5.262, 22.556], [3.108, 8.071, 22.609], [8.369, -0.037, 20.599], [1.36, 5.214, 20.599], [10.11, 0.009, 22.556], [10.201, 7.606, 16.899], [9.901, 9.379, 17.943], [8.358, 2.492, 20.796], [1.226, 6.199, 16.953], [5.086, 6.169, 16.691], [9.792, 4.108, 17.812], [1.357, 7.742, 20.798], [2.002, 8.59, 18.122], [3.018, 7.424, 16.791], [3.106, 6.631, 21.083], [6.605, 6.63, 21.084], [1.358, 9.216, 22.184], [10.331, 2.652, 15.119], [6.795, 3.933, 18.35], [3.543, 8.854, 15.282], [4.862, -0.032, 20.598], [10.11, 2.819, 22.606], [8.358, 9.215, 22.183], [6.606, 2.821, 22.607], [1.36, 2.492, 20.794], [1.36, 3.965, 22.183], [8.408, 0.198, 18.453], [3.11, 2.82, 22.608], [6.552, 6.487, 18.945], [5.01, 5.153, 18.45], [6.607, 1.382, 21.083], [10.05, 6.486, 18.958], [10.161, 1.249, 18.945], [8.361, 3.966, 22.183], [4.996, -0.163, 18.433], [6.568, 1.198, 18.971], [6.38, 2.495, 16.95], [10.109, 1.379, 21.082], [4.859, 5.216, 20.597], [4.472, 3.625, 17.243], [5.348, 2.172, 12.221], [6.264, 6.02, 12.79], [9.971, 6.67, 14.913], [0.153, 2.45, 17.132], [0.861, 5.751, 12.877], [1.452, 6.968, 14.169], [9.594, 8.897, 13.293], [1.997, 10.024, 15.311], [1.172, 8.338, 15.703], [1.507, 0.79, 16.748], [8.93, 4.505, 14.516], [9.128, 0.414, 14.738], [4.801, -0.006, 13.778], [0.745, 9.689, 12.33], [2.903, 3.004, 15.102], [1.009, 0.424, 13.95], [3.094, 2.131, 17.044]]}, "run_times": ["melt and quench of 2 cells with the learned potential PET-MAD, 64 runs (161 atoms): 1,964 to 5,217 s each on 4 vCPUs (AMD EPYC, Intel Xeon).", "r²SCAN relaxation, 127 runs (161 atoms): 102 to 968 s each on 16 vCPUs (AMD EPYC, Intel Xeon).", "HSE06 single point, 4 runs (161 atoms): 380 to 702 s each on 16 vCPUs (AMD EPYC, Intel Xeon)."]}